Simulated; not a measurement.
{"formula": "YSbS3", "space_group": "P2_1/m", "property": "point defect", "of": {"defect": "Y on Sb's site"}, "method": {"name": "DD-RSH-CAM supercell at one k-point, with the atoms held where r²SCAN+rVV10 left them after a search in PBEsol, and corrected for its size", "program": "VASP 6.6.1, with our DFT code for the band gap and the permittivities, and pydefect 0.10.1 for the correction"}, "notes": ["Charges from +2 to −2 were calculated, in a supercell of 50 atoms whose images lie 11.0 Å apart. There, at one mean-value k-point, away from Γ, VASP relaxed 16 defect structures with PBEsol, and then, with r²SCAN+rVV10, the best at each charge that the defect held. A relaxation stops, often at its first step in the second functional, once it is predicted to gain under 4 meV more in the first or 8 meV in the second, and that gain is counted. One that runs out of steps may have up to 50 meV left. The size correction (after Kumagai and Oba) uses a static permittivity of 14 to 41 by axis.", "An electron that might trap itself beside it wasn't sought. Only the nearest neighbours are listed, so longer bonds may be left out.", "The remaining notes are on the crystal's structure and ground state.", "Without spin–orbit coupling, a narrow gap in r²SCAN+rVV10 of a compound of Sb, Te, Hg or Tl can be too wide as well as too narrow."], "caution": "The crystal's structure or ground state is in some doubt; see the notes after the results.", "values": {"host_band_gap_eV": 1.46, "stable_charges": [0], "transition_levels": []}, "structure": {"cell": {"a": 7.529, "b": 3.992, "c": 7.664, "beta": 94.54}, "sites": [["Y", "2e", 0.0853, 0.25, 0.241], ["Sb", "2e", 0.4096, 0.25, 0.8234], ["S", "2e", 0.1298, 0.25, 0.6258], ["S", "2e", 0.462, 0.25, 0.3345], ["S", "2e", 0.8115, 0.25, 0.9727]], "relaxed_in": "r²SCAN+rVV10", "starting_structure": "a calculated one from the Alexandria database"}, "ground_state": {"method": "r²SCAN+rVV10", "program": "our DFT code", "energy_above_hull_meV_per_atom": 32, "magnetic_order": "none"}, "notes_on_the_results": {"notes": ["VASP then ran DD-RSH-CAM on one of the defect's structures and on the perfect cell, with the atoms held. Those are the states that were stable in r²SCAN or might become so, and the hybrid hasn't tested any other charge. The valence-band top is the perfect cell's highest level, moved by r²SCAN's step from its k-point to the true top, and the gap of 1.5 eV is DD-RSH-CAM's by our DFT code. These values leave out spin–orbit coupling, which narrows the ground state's gap by 0.02 eV. DD-RSH-CAM's share of exact exchange falls from 100% at short range to 11% at long range, which is the inverse of the crystal's electronic permittivity, and is half way between at 0.4 Å.", "The defect is neutral at every Fermi level, with no level found in the gap. No positive state was found to be stable in the gap. No negative state was found to be stable in the gap.", "Counting from the valence-band top, the study from r²SCAN+rVV10's energies, in HSE06's gap of 1.4 eV, has no level in the gap.", "At a charge of 0, it has 7 S at 2.77 to 3.06 Å and 2 Sb at 3.33 to 3.37 Å, where Sb had 3 S at 2.49 to 2.56 Å and 1 Sb at 3.55 Å, and lies 0.5 Å off the site.", "The remaining notes are on the crystal's structure and ground state.", "The crystal's relaxation moved far from the starting structure.", "The crystal's strongest bonds, judged by their lengths, formed layers before its relaxation, and now form a three-dimensional network."], "on_the_method": {"known_error": "This sort of defect wasn't checked systematically, but donors' levels deeper than 0.1 eV were 0.4 eV from measured ones on average, and anion vacancies' 0.2 eV."}}, "run_times": {"this_property": ["Our DFT code, r²SCAN DFPT permittivity and Born charges with their ground state (10 atoms, 90 k-points, further k-points of its own for the field's response): 24 s on 16 vCPUs (AMD EPYC).", "Our DFT code, RPA@r²SCAN dielectric matrix at one q-point with its ground state (10 atoms, 2 k-points, 958 empty bands, 150 eV screening cutoff): 14 s on 16 vCPUs (Intel Xeon).", "Our DFT code, DD-RSH-CAM single point (10 atoms, 72 k-points): 80 s on 16 vCPUs (Intel Xeon).", "Our DFT code, DD-RSH-CAM's screened stand-in single point with band energies (10 atoms, 72 k-points, bands at 1 k-point): 4.3 min on 16 vCPUs (Intel Xeon).", "Our DFT code, r²SCAN single point, 2 runs (10 atoms): 9 s (40 k-points) and 15 s (168 k-points) on 4 vCPUs (AMD EPYC).", "Our DFT code, r²SCAN single point with band energies (10 atoms, 40 k-points, bands at 93 k-points): 6 s on 16 vCPUs (AMD EPYC).", "Our DFT code, r²SCAN single point with band energies (10 atoms, 40 k-points, bands at 11 k-points): 7 s on 4 vCPUs (AMD EPYC).", "Our DFT code, HSE06 single point with band energies (10 atoms, 72 k-points, bands at 1 k-point): 77 s on 16 vCPUs (Intel Xeon).", "Our DFT code, r²SCAN single point with band energies (10 atoms, 96 k-points, bands at 4 k-points): 10 s on 4 vCPUs (Intel Xeon).", "Our DFT code, r²SCAN DFPT Γ-point phonons, permittivity and Born charges with their ground state (10 atoms, 90 k-points, further k-points of its own for the field's response): 66 s on 16 vCPUs (Intel Xeon).", "pydefect, finite-size charge corrections, 15 runs: 2 to 3 s each on 4 vCPUs (Intel Xeon), summing to 31 s.", "Its runs, timed or not, include those on the perfect crystal, and the semilocal search for the defect's structures."]}}